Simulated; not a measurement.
{"material": "amorphous Zr₀.₆Sn₀.₄O₂ on GaN", "family": "amorphous insulators on GaN and silicon carbide", "design": {"channel": "GaN", "host": "Zr", "guest": "Sn", "share": 0.4, "nitrogen": 0}, "what": "one cell of amorphous Zr₀.₆Sn₀.₄O₂", "formula": "Sn14Zr21O70", "method": "Quenched from the melt with the learned potential PET-MAD, which also gave the vibrations, and relaxed with its cell in r²SCAN (our DFT code). The gap with vibrations is from one snapshot, so its difference from the gap at rest is noisy. A gap is at Γ. It passes over one filled level for every 20 anions, and up to as many empty ones that are spread over fewer than ten atoms. The optical permittivity is from r²SCAN in VASP.", "check_against_measurements": {"summary": "Barriers for holes were compared with 18 photoemission values from three groups, mostly of simple oxides on GaN. A change of insulator within one group's values was 0.63 eV off, against 1.03 eV for predicting no change, but among the metal oxides alone it was hardly better than predicting no change. Barriers for electrons failed the same check (1.6 eV off, no better than no change), and oxynitrides, the interface's own dipole and the other properties are unchecked.", "properties": {"barrier for holes": {"bar": "missed, with an error in a change of 0.63 eV, where 0.5 was allowed and predicting no change gives 1.03", "least_change_taken_as_resolved": "0.65 eV"}}, "failed": {"barrier for electrons": "an error in a change of 1.63 eV, against a bar of 0.50 and 1.60 for predicting no change"}}, "known_limit": "Against 12 measured cases on GaN and SiC, ten of this method's conduction edges were within about 0.8 eV, as often high as low. MgO's was about 3 eV too low, and that of an oxide of Al and Ti 1.5 eV too high. So a change in the barrier for electrons between insulators was no better than predicting none.", "caveats": ["By our own rule, a cell is partly crystallised if its cations' strongest Bragg peak is over half a perfect crystal's. Glassy ones have 0.15 to 0.4 of it, and some lie between.", "The hybrid's gaps of these glasses can miss those of real films by about 2 eV either way. Silica's is 9.9 eV against a measured 8.9 (Afanas'ev and Stesmans, 2000), and MgO's barriers on GaN are 2.3 eV for holes and 0.1 for electrons, against a measured 1.2 and 2.8 (Supardan and colleagues, 2019)."], "quench_ps": 14.1, "partly_crystallised": false, "density_g_cm3": 5.284, "optical_permittivity_zz": 3.94, "gap_ev": {"r2scan": 3.262, "hse06": 4.308, "dielectric_dependent_pbe0": 5.093, "dielectric_dependent_pbe0_with_vibrations": 4.826}, "cations": {"Sn": {"anions_around": 5.429, "median_bond_angstrom": 2.059}, "Zr": {"anions_around": 6.381, "median_bond_angstrom": 2.125}}, "largest_force_left_ev_angstrom": 0.057, "structure_from_learned_potential": {"lattice_angstrom": [[11.405, 0.0, 0.0], [0.0, 11.405, 0.0], [0.0, 0.0, 11.405]], "sites_fractional": [["O", 0.9634, 0.3736, 0.3532], ["O", 0.516, 0.7402, 0.8044], ["O", 0.9007, 0.243, 0.1968], ["O", 0.9521, 0.975, 0.6734], ["O", 0.4123, 0.1753, 0.3143], ["O", 0.4958, 0.617, 0.3488], ["O", 0.2089, 0.492, 0.392], ["Zr", 0.8196, 0.7416, 0.2673], ["Zr", 0.3633, 0.9203, 0.4026], ["O", 0.9924, 0.7758, 0.2898], ["Zr", 0.0639, 0.4213, 0.4994], ["O", 0.948, 0.2691, 0.578], ["O", 0.1509, 0.2723, 0.4511], ["Zr", 0.1289, 0.594, 0.712], ["Zr", 0.5837, 0.7625, 0.4811], ["O", 0.7646, 0.8972, 0.8105], ["Sn", 0.3372, 0.7802, 0.8103], ["O", 0.5802, 0.265, 0.9062], ["O", 0.6266, 0.077, 0.2394], ["O", 0.2796, 0.9649, 0.5596], ["Sn", 0.4735, 0.1231, 0.9295], ["Sn", 0.2882, 0.7733, 0.1474], ["Zr", 0.0509, 0.2238, 0.3036], ["O", 0.3558, 0.1885, 0.818], ["O", 0.0671, 0.4546, 0.155], ["O", 0.593, 0.304, 0.3637], ["Zr", 0.0438, 0.9533, 0.2853], ["O", 0.2833, 0.6211, 0.7891], ["O", 0.187, 0.1071, 0.7064], ["O", 0.4263, 0.1748, 0.09], ["Sn", 0.3383, 0.6097, 0.446], ["O", 0.7861, 0.092, 0.985], ["O", 0.6205, 0.2402, 0.5706], ["O", 0.045, 0.079, 0.8985], ["Zr", 0.318, 0.3164, 0.4054], ["O", 0.2457, 0.061, 0.992], ["Sn", 0.1823, 0.1974, 0.8737], ["O", 0.5752, 0.4509, 0.1213], ["O", 0.951, 0.4891, 0.6492], ["Sn", 0.8788, 0.0291, 0.8563], ["O", 0.7768, 0.3635, 0.8155], ["O", 0.9782, 0.5813, 0.4409], ["O", 0.9606, 0.8744, 0.9157], ["Zr", 0.2755, 0.098, 0.1768], ["Zr", 0.5268, 0.2801, 0.1973], ["Sn", 0.929, 0.3367, 0.7398], ["Sn", 0.7876, 0.1167, 0.155], ["O", 0.5679, 0.61, 0.581], ["O", 0.2211, 0.0114, 0.3305], ["O", 0.8775, 0.977, 0.2225], ["Zr", 0.0845, 0.7201, 0.4386], ["O", 0.1359, 0.869, 0.1332], ["Zr", 0.8855, 0.104, 0.553], ["Zr", 0.2269, 0.4172, 0.1298], ["O", 0.1616, 0.8509, 0.7758], ["O", 0.4747, 0.0299, 0.5021], ["O", 0.9896, 0.0928, 0.4063], ["O", 0.8193, 0.1542, 0.7337], ["O", 0.4015, 0.9353, 0.7686], ["O", 0.5823, 0.4172, 0.7006], ["O", 0.299, 0.5914, 0.1265], ["O", 0.6825, 0.2624, 0.1176], ["Zr", 0.3702, 0.0963, 0.6521], ["Sn", 0.4706, 0.5712, 0.1831], ["O", 0.4682, 0.7419, 0.1301], ["O", 0.2772, 0.81, 0.9721], ["O", 0.41, 0.4536, 0.4903], ["O", 0.6206, 0.8641, 0.6132], ["O", 0.7456, 0.0693, 0.4688], ["O", 0.5568, 0.0892, 0.7573], ["Sn", 0.9011, 0.4294, 0.196], ["Zr", 0.6901, 0.3997, 0.9826], ["O", 0.0703, 0.8906, 0.4741], ["O", 0.0079, 0.6428, 0.8382], ["O", 0.8199, 0.5787, 0.2327], ["O", 0.391, 0.4073, 0.2367], ["O", 0.7692, 0.6589, 0.7121], ["O", 0.404, 0.7692, 0.5029], ["Zr", 0.557, 0.9045, 0.1597], ["O", 0.0629, 0.3212, 0.839], ["O", 0.7643, 0.7268, 0.4381], ["Zr", 0.652, 0.2502, 0.7428], ["O", 0.236, 0.3149, 0.9968], ["Zr", 0.9102, 0.7641, 0.7773], ["O", 0.8451, 0.4343, 0.0356], ["O", 0.2533, 0.7486, 0.3301], ["O", 0.6998, 0.8101, 0.1636], ["O", 0.2049, 0.6667, 0.5583], ["O", 0.3716, 0.2337, 0.5507], ["Zr", 0.5854, 0.4175, 0.5184], ["Sn", 0.6038, 0.5906, 0.7526], ["Zr", 0.1286, 0.9227, 0.9604], ["Sn", 0.1252, 0.9551, 0.6364], ["O", 0.7454, 0.4739, 0.4981], ["Sn", 0.8421, 0.6029, 0.5552], ["O", 0.5441, 0.971, 0.9825], ["O", 0.5362, 0.874, 0.3433], ["O", 0.9843, 0.7213, 0.6175], ["O", 0.1665, 0.4433, 0.6411], ["O", 0.6293, 0.5483, 0.914], ["Sn", 0.5889, 0.1321, 0.421], ["O", 0.0883, 0.0945, 0.1775], ["Zr", 0.5906, 0.9068, 0.7752], ["O", 0.2176, 0.2674, 0.2391], ["O", 0.3729, 0.9354, 0.1948]]}, "structure_after_r2scan": {"lattice_angstrom": [[11.608, 0.044, 0.028], [0.044, 11.256, 0.055], [0.028, 0.055, 11.298]], "sites_fractional": [["O", 0.9468, 0.3707, 0.3645], ["O", 0.5162, 0.7386, 0.8061], ["O", 0.8923, 0.2413, 0.1988], ["O", 0.9542, 0.9793, 0.6732], ["O", 0.4264, 0.1772, 0.3261], ["O", 0.496, 0.6122, 0.35], ["O", 0.2115, 0.4919, 0.3921], ["Zr", 0.8251, 0.7636, 0.2637], ["Zr", 0.3637, 0.9227, 0.4043], ["O", 0.9994, 0.7812, 0.294], ["Zr", 0.0597, 0.4171, 0.5015], ["O", 0.9587, 0.2637, 0.5847], ["O", 0.146, 0.2735, 0.4394], ["Zr", 0.1325, 0.5933, 0.7162], ["Zr", 0.5853, 0.7643, 0.4799], ["O", 0.7655, 0.895, 0.8093], ["Sn", 0.34, 0.7783, 0.8102], ["O", 0.5776, 0.2702, 0.9018], ["O", 0.628, 0.0736, 0.2387], ["O", 0.2776, 0.9644, 0.5602], ["Sn", 0.4747, 0.1285, 0.9286], ["Sn", 0.2896, 0.7735, 0.1488], ["Zr", 0.0526, 0.2374, 0.2866], ["O", 0.3538, 0.1876, 0.8192], ["O", 0.0646, 0.4091, 0.1723], ["O", 0.6039, 0.3096, 0.3584], ["Zr", 0.0463, 0.9595, 0.2893], ["O", 0.2851, 0.618, 0.7899], ["O", 0.1884, 0.107, 0.7082], ["O", 0.4248, 0.1718, 0.0917], ["Sn", 0.3385, 0.6099, 0.4478], ["O", 0.7894, 0.0856, 0.9859], ["O", 0.602, 0.2438, 0.5696], ["O", 0.0426, 0.0765, 0.8964], ["Zr", 0.3147, 0.3154, 0.4065], ["O", 0.2391, 0.0594, 0.9879], ["Sn", 0.1795, 0.1973, 0.8709], ["O", 0.5787, 0.4514, 0.1247], ["O", 0.9439, 0.4859, 0.6479], ["Sn", 0.8794, 0.0271, 0.8529], ["O", 0.7766, 0.3621, 0.8194], ["O", 0.984, 0.5825, 0.4426], ["O", 0.9611, 0.8702, 0.9135], ["Zr", 0.2707, 0.0914, 0.1676], ["Zr", 0.5297, 0.2783, 0.1976], ["Sn", 0.9265, 0.3345, 0.7438], ["Sn", 0.7866, 0.112, 0.1567], ["O", 0.5678, 0.6113, 0.5797], ["O", 0.2212, 0.0117, 0.328], ["O", 0.8744, 0.9652, 0.2257], ["Zr", 0.0872, 0.7224, 0.4418], ["O", 0.1411, 0.8734, 0.1336], ["Zr", 0.8889, 0.1043, 0.5457], ["Zr", 0.2284, 0.4139, 0.1297], ["O", 0.1653, 0.8483, 0.7756], ["O", 0.4747, 0.0273, 0.5078], ["O", 0.987, 0.1014, 0.3966], ["O", 0.8161, 0.155, 0.7302], ["O", 0.4042, 0.9337, 0.7688], ["O", 0.5921, 0.4201, 0.6965], ["O", 0.2958, 0.5904, 0.1287], ["O", 0.6802, 0.2572, 0.1114], ["Zr", 0.3702, 0.0932, 0.654], ["Sn", 0.4689, 0.5692, 0.1828], ["O", 0.466, 0.7401, 0.1297], ["O", 0.2759, 0.8058, 0.9717], ["O", 0.4098, 0.4507, 0.4916], ["O", 0.62, 0.8627, 0.6147], ["O", 0.7438, 0.0799, 0.4695], ["O", 0.5563, 0.0892, 0.7573], ["Sn", 0.8938, 0.4327, 0.206], ["Zr", 0.6936, 0.4004, 0.9846], ["O", 0.0694, 0.8964, 0.4771], ["O", 0.0108, 0.6379, 0.8415], ["O", 0.8404, 0.5974, 0.2323], ["O", 0.3913, 0.4053, 0.2308], ["O", 0.7697, 0.6565, 0.7099], ["O", 0.406, 0.7689, 0.5039], ["Zr", 0.5562, 0.9067, 0.1589], ["O", 0.0575, 0.3207, 0.8449], ["O", 0.766, 0.7353, 0.4352], ["Zr", 0.6524, 0.2498, 0.7399], ["O", 0.236, 0.3193, 0.9913], ["Zr", 0.9079, 0.7569, 0.7791], ["O", 0.8433, 0.442, 0.0438], ["O", 0.2555, 0.7489, 0.3324], ["O", 0.6962, 0.8125, 0.1589], ["O", 0.2072, 0.6689, 0.5616], ["O", 0.3535, 0.2319, 0.5536], ["Zr", 0.5864, 0.4247, 0.5105], ["Sn", 0.6079, 0.5913, 0.7522], ["Zr", 0.1259, 0.9181, 0.9573], ["Sn", 0.1251, 0.9569, 0.6384], ["O", 0.7446, 0.4803, 0.4885], ["Sn", 0.8432, 0.6044, 0.5497], ["O", 0.5438, 0.9728, 0.981], ["O", 0.5338, 0.8759, 0.343], ["O", 0.9846, 0.7228, 0.6192], ["O", 0.1603, 0.4408, 0.6436], ["O", 0.6293, 0.5504, 0.9161], ["Sn", 0.5852, 0.1341, 0.4227], ["O", 0.0855, 0.0977, 0.1727], ["Zr", 0.5924, 0.9063, 0.7788], ["O", 0.2297, 0.2594, 0.235], ["O", 0.3728, 0.935, 0.1932]]}, "run_times": ["r²SCAN and HSE06 on the channel's crystal in our DFT code (4 atoms): 11 s on 16 vCPUs (Intel Xeon).", "melt, quench and vibrations of the glass with PET-MAD, 6 runs (105 atoms): 2,635 to 2,782 s each on 4 vCPUs (AMD EPYC).", "r²SCAN relaxation of the glass in our DFT code, 6 runs (105 atoms): 156 to 496 s each on 16 vCPUs (AMD EPYC, Intel Xeon).", "levels of the glass in our DFT code, once with HSE06 and twice with dielectric-dependent PBE0, 6 runs (105 atoms): 268 to 823 s each on 16 vCPUs (AMD EPYC, Intel Xeon).", "melt and quench of the insulator on the channel with PET-MAD, 10 runs (282 atoms): 1,412 to 3,982 s each on 16 vCPUs (AMD EPYC).", "r²SCAN relaxation of the stack in our DFT code, 10 runs (372 atoms): 296 to 666 s each on 16 vCPUs (AMD EPYC, Intel Xeon)."]}